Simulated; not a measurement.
{"fragment": "C", "formula": "C", "covered_by": "Si*, 18 in the cell, or 15.6 a nm²", "face": "NiSi₂(111)", "about": "Part of a network of reactions for the thermal atomic layer deposition of NiSi2 on itself. The slab was cut from the crystal at rev-vdW-DF2's lattice (a = 5.437 Å), and is 10.9 Å thick, with its lowest 50% of atoms held and Si outermost. In rev-vdW-DF2 it had the lowest surface energy of 18 endings of 9 low-index faces that aren't polar, each in its smallest cell, at chemical potentials midway between those of the film's equilibria with its two neighbouring solids. In rev-vdW-DF2's tests of this slab with Cl, CO and an adatom, a finer k-mesh than the energies' moved an energy of adsorption by up to 0.02 eV (2.5%), a wider cell (where the site was the same) by 0.009 eV (1.1%), and more held layers by 0.01 eV (1.2%), where the percentages are of those energies' mean size.", "method": "Plane-wave PAW DFT in our DFT code. rev-vdW-DF2 made the structures and vibrations, from starts that learned potentials proposed, and r²SCAN+rVV10, optB88-vdW and RPBE are single points on those structures. optB88-vdW is close kin to rev-vdW-DF2, so their agreement shows little. RPBE has no dispersion, so it binds large fragments too weakly, to the slab and to each other. A star marks what is adsorbed. Energies are electronic, with no zero-point energy unless they say so. PET-MAD ran with D3 dispersion. The slab is Ni36Si72, with its lowest 54 atoms held, in a cell of 1.15 nm² by 27.5 Å, with a dipole correction. Its k-mesh is 2×2 shifted for structures and 3×3 shifted for energies, which are extrapolated from a Gaussian smearing of 0.2 eV. Each energy had a search for lower electronic states. rev-vdW-DF2's also tested for a magnet, and the other methods have spin only where it found one. In a bond or a structure the slab's atoms are marked (s) and the layer's (l), and z is from the slab's highest atom under the layer alone. Atoms count as bonded within 1.22 times the sum of their covalent radii plus 0.1 Å, and hollows of different stacking aren't told apart. Wavenumbers are with the slab held still, so by the reduced mass the stretch of a bond to one of its atoms is too low, by up to about half where that atom is much the lighter. The layer is held still too, so the stretch of a heavy atom's bond to one of its light atoms can be several times too low. The layer serves as the surface. Its atoms stay near their places in the lowest arrangement found in which all touch the slab, and none of the slab's moves by over about 1.8 Å. Each energy is taken against that layer alone. Whatever the equation names is added to the whole layer. Whether such a layer would form, or last at a process's temperature, isn't tested here.", "the_layer_alone_in_rev-vdW-DF2": {"copies_by_their_bonds": {"Si to 1 Ni and 3 Si": 9, "Si to 1 Si": 9}, "contacts_of_bonding_length_between_copies": {"Si–Si": 27}}, "known_errors": ["Against 9 binding energies of H, O and small molecules on Ru, Rh and Ir, derived from measurements, the mean absolute error was 0.33 eV (29% of the mean size) in rev-vdW-DF2, 0.49 (43%) in r²SCAN+rVV10, 0.33 (29%) in optB88-vdW and 0.29 (25%) in RPBE. In rev-vdW-DF2, all of them were too strong. RPBE's error is mostly that of NH₃ and two alkanes, which it binds too weakly or not at all. In rev-vdW-DF2, 7 differences between them of over 0.2 eV (0.61 on average) were 25% off, and 100% had the right sign. So rev-vdW-DF2 missed our pass mark (0.2 eV and 25%, with differences under 50% off and 85% right in sign). Trends between faces are barely tested. No measured case had a halogen, a precursor or a large ligand, or was on Mo or a compound.", "That check is of clean faces. Among spectators only two values were checked, water's binding among O on Ru and CO's barrier to burning among O on Rh (with 0.44 of a layer, against the measured 0.5), and the mean absolute error was 0.18 eV (20% of the mean size) in rev-vdW-DF2, 0.33 (37%) in r²SCAN+rVV10, 0.18 (21%) in optB88-vdW and 0.27 (30%) in RPBE. These are too few for a pass.", "A lower arrangement may exist. A fragment that is no step's reactant has seldom had such a start.", "Of 161 random states and tops on covered faces, a search twice as long from another seed found one lower by over 0.1 eV for 29 (18%), by 1.12 eV at most, and only a higher one for 25. It found one for 1 of the 2 that had none.", "In 14 random cases with no spin in the narrower cells, VASP's r²SCAN+rVV10 gave the saddles' heights over their two ends within 0.008 eV of this program's on average (1.0% of their mean size), and 0.04 eV at worst."], "search": "The learned potential PET-MAD relaxed 32 starts. Another learned potential relaxed the lowest again, with more starts. DFT relaxed 4 of the proposed structures.", "reaction": "CH4(g) → C* + 2 H2(g)", "its_energy_eV": {"covered": {"rev-vdW-DF2": 2.98, "r²SCAN+rVV10": 3.26, "optB88-vdW": 2.88, "RPBE": 3.41, "range": "0.53 eV, 17% of their mean size (0.38 eV without RPBE)", "signs": "agree"}, "clean": {"rev-vdW-DF2": 3.18, "r²SCAN+rVV10": 3.69, "optB88-vdW": 3.05, "RPBE": 3.34}}, "rise_from_the_clean_face_eV": {"rev-vdW-DF2": -0.2, "r²SCAN+rVV10": -0.43, "optB88-vdW": -0.18, "RPBE": 0.07, "range": "0.50 eV, 227% of their mean size (0.25 eV without RPBE)", "signs": "differ, but only by RPBE's"}, "in_rev-vdW-DF2": {"bonded": "C to 3 Si", "bonded_on_the_clean_face": "C to 1 Ni and 3 Si", "bonds_to_the_slab_Å": {"C1–Si(l)": [1.79, 1.82, 1.83]}, "bader_charge_e": -2.39, "work_function_eV": {"the_layer_alone": 4.77, "with_it": 4.72}, "wavenumbers_cm-1": "273 644 856", "structure_Å": "C1 0.00 0.00 2.78; Si(l) -1.42 -0.88 3.51; Si(l) 0.70 -1.29 1.70; Si(l) 0.54 1.62 2.24"}, "doubts": ["Some of these results are doubtful; see the notes after them."], "notes_on_the_results": {"doubts": ["C* moves distant atoms of the slab or the layer by up to 0.57 Å, so its energy may include a change of the face itself.", "In rev-vdW-DF2 1 of 4 starts of C* didn't stay as they were. The lowest of those moved an atom of the surface by 2.4 Å, 0.02 eV above the given state."]}, "run_times": ["a search for a fragment's layers with the learned potential PET-MAD (129 atoms): 3,088 s on 16 vCPUs (AMD EPYC).", "anneals by molecular dynamics, and relaxations with a learned potential, and not DFT (126 atoms): 99 s on one shared H100.", "relaxations with a learned potential, and not DFT, 2 runs (126 to 127 atoms): 1 to 10 s each on one shared H100.", "rev-vdW-DF2 relaxation of a slab in our DFT code, 6 runs (126 to 127 atoms): 80 to 661 s each on 16 vCPUs (AMD EPYC, Intel Xeon).", "rev-vdW-DF2 single point on a slab in our DFT code, with a search for lower electronic states, 3 runs (126 to 127 atoms): 58 to 525 s each on 16 vCPUs (AMD EPYC).", "a search for a fragment's poses with the learned potential PET-MAD (127 atoms): 260 s on 16 vCPUs (Intel Xeon).", "r²SCAN+rVV10 single point on a slab in our DFT code, with a search for lower electronic states, 2 runs (126 to 127 atoms): 252 to 282 s each on 16 vCPUs (AMD EPYC, Intel Xeon).", "optB88-vdW single point on a slab in our DFT code, with a search for lower electronic states, 2 runs (126 to 127 atoms): 95 to 139 s each on 16 vCPUs (AMD EPYC, Intel Xeon).", "RPBE single point on a slab in our DFT code, with a search for lower electronic states, 2 runs (126 to 127 atoms): 44 to 57 s each on 16 vCPUs (AMD EPYC).", "rev-vdW-DF2 force constants of an adsorbate by finite differences in our DFT code (127 atoms): 124 s on 16 vCPUs (AMD EPYC)."]}